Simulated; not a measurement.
{"formula": "Y2Sc3Pt2", "space_group": "C2/m", "property": "plasma frequency and Fermi velocity", "method": {"name": "r²SCAN", "program": "The DFT code and BoltzTraP2 26.3.1", "known_error": "In our tests on 28 metals, its plasma frequencies missed the measured ones by 13% in the median and were mostly too high, most of all in the magnets Fe and FeSn, at 1.7 and 2.6 times the measured."}, "notes": ["BoltzTraP2 interpolated the bands from 7280 irreducible k-points. The sums over the Fermi surface are at 300 K, without spin–orbit coupling. The plasma frequency is Drude's, unscreened. All electrons are taken to have one mean free path λ, which isn't calculated. Correlations that make electrons heavier are left out.", "These are the figures of the magnetic order that is given, and can change much with that order.", "The remaining notes are on the crystal's structure and ground state.", "r²SCAN can give a metal moments that are too large, or that the real one lacks, and can choose the wrong order."], "caution": "The crystal's structure or ground state is in some doubt; see the notes after the results.", "values": {"plasma_frequency_eV": 2.15, "rms_fermi_velocity_1e5_m_per_s": 2.05, "resistivity_times_mean_free_path_1e-16_ohm_m2": 24.6, "lowest_plasma_frequency_eV": 1.52, "highest_plasma_frequency_eV": 2.9, "resistivity_times_mean_free_path_along_best_axis_1e-16_ohm_m2": 14.2, "resistivity_times_mean_free_path_along_worst_axis_1e-16_ohm_m2": 41.9, "spin_polarisation_of_current_percent": 14}, "structure": {"cell": {"a": 11.74, "b": 3.683, "c": 8.542, "beta": 116.93}, "sites": [["Y", "4i", 0.3486, 0, 0.2003], ["Sc", "2a", 0, 0, 0], ["Sc", "4i", 0.1212, 0, 0.4374], ["Pt", "4i", 0.3362, 0, 0.7655]], "relaxed_in": "r²SCAN", "starting_structure": "a calculated one from the Alexandria database"}, "ground_state": {"method": "r²SCAN", "program": "dft", "energy_above_hull_meV_per_atom": 61, "magnetic_order": "ferromagnetic", "kind_of_order_is_decided_in_this_method": false}, "notes_on_the_results": {"notes": ["The plasma frequency is 2.90 eV along b, 1.77 at 10° from c and 1.52 at 10° from the normal to the bc plane, with a root mean square of 2.15.", "The resistivity times λ is 14.2 × 10⁻¹⁶ Ω m² along b, 36.1 at 8° from c and 41.9 at 8° from the normal to the bc plane, with a harmonic mean of 24.6.", "The mean plasma frequency is 1.62 eV for the majority spin and 1.41 eV for the minority spin, which add in squares. In these sums the two spins have 0.66 and 0.33 states per eV and atom, with root-mean-square velocities of 1.90 and 2.31 × 10⁵ m/s. With one relaxation time, the current's spin polarisation is 14%, in favour of the majority spin.", "The remaining notes are on the crystal's structure and ground state.", "The magnetic order is undecided, since the lowest states are too close to rank with confidence."]}, "run_times": {"this_property": ["r²SCAN single point with band energies, 20 runs (7 atoms, 648 k-points, spin-polarised): from 31 s (bands at 357 k-points) to 52 s (bands at 809 k-points) on 16 vCPUs (AMD EPYC), summing to 13 min.", "BoltzTraP2, band interpolation and Boltzmann transport, 4 runs (7 atoms, 14 bands): from 3 s (124 irreducible k-points) to 39 s (2,561 irreducible k-points) on 4 vCPUs (AMD EPYC), summing to 55 s.", "BoltzTraP2, band interpolation and Boltzmann transport (7 atoms, 14 bands, 7,280 irreducible k-points): 5.3 min on 32 vCPUs (AMD EPYC).", "Together these used 6.4 vCPU-hours."]}}